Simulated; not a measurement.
{"formula": "NbMoSe4", "space_group": "P-6m2", "property": "magnetic moments under pressure", "method": {"name": "r²SCAN+rVV10, from cells of slightly less and more volume with the shape and atoms relaxed, at 0 K", "program": "dft", "known_error": "In our tests of r²SCAN on three strongly magnetic metals, the net moment's fall with pressure was within 12% of the measured one in two of them, but three times too small in YFe₂, and in 29 crystals whose d ln m/d ln V was 1 or more, another meta-GGA found no magnetic order in half, and typically differed by a factor of two in the rest."}, "notes": ["Its molecules, chains or layers are only weakly bound to one another, so the modulus, and any slope per GPa, is rough.", "The remaining notes are on the crystal's structure and ground state.", "r²SCAN+rVV10 can give a metal moments that are too large, or that the real one lacks, and can choose the wrong order."], "caution": "The crystal's structure or ground state is in some doubt; see the notes after the results.", "structure": {"cell": {"a": 3.391, "c": 12.922}, "sites": [["Nb", "1a", 0, 0, 0], ["Mo", "1b", 0, 0, 0.5], ["Se", "2h", "1/3", "2/3", 0.131], ["Se", "2i", "2/3", "1/3", 0.3741]], "relaxed_in": "r²SCAN+rVV10", "starting_structure": "a calculated one from the Materials Project"}, "values": {"log_moment_slope_with_log_volume": 1.39, "hydrostatic_bulk_modulus_GPa": 34.6}, "ground_state": {"method": "r²SCAN+rVV10", "program": "dft", "energy_above_hull_meV_per_atom": 17, "magnetic_order": "antiferromagnetic"}, "notes_on_the_results": {"notes": ["With 2% less and more volume (steps of 0.02 in ln V), and the shape and atoms relaxed, in the same magnetic order, the pressure changes by +0.77 and −0.61 GPa, which is a bulk modulus of 34.6 GPa. Each 1% of volume changes a by 0.10% and c by 0.80%.", "The integral of the spin density's size, which is 0.12 μB per atom, changes by −2.98% when squeezed and by +2.59% when stretched, so d ln m/d ln V is 1.39.", "The remaining notes are on the crystal's structure and ground state.", "In its magnetic order, a distortion shifts atoms by up to 0.01 Å, which is averaged out in the structure that is given.", "The ground state's bands, in r²SCAN+rVV10, touch or overlap only slightly, and that functional can close a real gap."]}, "run_times": {"this_property": ["r²SCAN+rVV10 relaxation in a fixed cell, 6 runs (24 atoms, 180 k-points, spin-polarised): from 45 s (1 step) to 4.1 min (5 steps) on 16 vCPUs, summing to 12 min."]}}